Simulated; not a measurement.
{"material": "amorphous Ge₁₆S₈₄", "family": "infrared chalcogenide glasses", "design": {"base": "S", "second": "Ge", "second_percent": 16, "third": null, "third_percent": 0, "fourth": null, "fourth_percent": 0}, "nominal_atomic_percent": {"Ge": 16.0, "S": 84.0}, "method": "One cell of this glass, which learned potentials quenched from the melt and DFT then relaxed. One cell's values scatter about the glass's. The melts were cooled under a load, which was chosen to bring six trial glasses near their measured densities. So fast a quench leaves more disorder than a real glass has, and the composition may really crystallise or unmix. VASP then calculated the cells in r²SCAN+rVV10 at one k-point, without spin. A cell counts as relaxed if no force is over 0.15 eV/Å. A learned potential proposes how the ions follow a strain or a field, and directions in which it slides are pinned. That can leave one cell's modulus a fifth too high. The moduli are Voigt's averages, an upper bound. Neighbours are counted within 0.4 Å of the sum of their covalent radii but not across four-membered rings, and their means are over the atoms. The mean bond length averages each kind of bond's median. The formation energy is from the elements' crystals and molecules, whose runs had their own cutoff and k-meshes, with no correction. The electrons' responses are plain r²SCAN's. The spectrum is of independent electrons on a finer mesh, with the empty bands raised by HSE06's shift. Tauc's line is fitted where α is 100,000 to 400,000 per cm. The index is at 1550 nm, from that spectrum alone. The index leaves out the defects' absorption, below the Tauc gap or under 0.25 eV in r²SCAN. A nearly gapless cell's index can be a fifth from the others'.", "check_against_measurements": {"summary": "Against measurements on chalcogenide films and glasses, this method's mean error, and its root-mean-square error in a change, were: density 3% low and 4% (32 cases, and 1 with no value); Young's modulus 14% low and 20% (32 cases); index 7% high and 11% (18 cases); dielectric constant κ 4% high and 24% (8 cases, and 2 with no value); Tauc gap 22% low and 29% (27 cases). Over amorphous materials of all sorts, they were 1% high and 2% for 50 bond lengths, and 1% high and 13% for 53 coordination numbers. Between like materials the Tauc gap did no better than predicting no change. There were too few cases to judge dielectric constant κ. No formation energy or thermal conductivity was compared.", "properties": {"density": {"bar": "met", "least_change_taken_as_resolved": "10%"}, "Young's modulus": {"bar": "missed, with an error in a change of 20%, against a bar of 13% and 44% for predicting no change", "least_change_taken_as_resolved": "22%"}, "refractive index": {"bar": "missed, with an error in a change of 11%, against a bar of 3.5% and 22% for predicting no change", "least_change_taken_as_resolved": "13%"}, "mean bond length": {"bar": "missed, with an error in a change of 2.7% among films, against a bar of 2% and 22% for predicting no change", "least_change_taken_as_resolved": "4%"}, "mean coordination number": {"bar": "missed, with an error in a change of 13% (15% among films), against a bar of 10% and 69% for predicting no change", "least_change_taken_as_resolved": "17%"}}, "failed": {"Tauc gap, between like materials": "an error in a change of 29%, against a bar of 9% and 24% for predicting no change"}}, "atoms_in_the_cell": {"Ge": 16, "S": 84}, "density_g_per_cm3": 2.418, "youngs_modulus_gpa": 12.12, "mean_coordination": 2.32, "mean_bond_length_angstrom": 2.159, "formation_energy_ev_per_atom": -0.086, "static_dielectric_constant": 5.345, "refractive_index": 2.098, "bulk_modulus_gpa": 9.858, "shear_modulus_gpa": 4.679, "electronic_dielectric_constant": 4.536, "hse06_gap_between_levels_at_gamma_ev": 2.86, "failures": [], "structure_from_the_learned_potential": {"cubic_cell_side_angstrom": 13.848, "positions_angstrom": {"Ge": [[0.601, 12.538, 10.875], [12.729, 7.011, 11.924], [12.929, 13.661, 3.545], [0.551, 7.417, 1.307], [8.569, 10.633, 1.362], [6.597, 7.876, 0.281], [4.848, 1.436, 9.252], [12.533, 12.665, 6.775], [6.08, 9.31, 10.989], [8.209, 8.863, 6.51], [4.084, 13.56, 6.337], [10.425, 9.15, 3.741], [7.01, 8.649, 3.498], [10.582, 3.824, 2.608], [9.589, 4.203, 5.809], [4.559, 1.793, 4.44]], "S": [[5.21, 7.322, 8.534], [7.885, 0.048, 9.085], [3.278, 12.835, 0.951], [5.485, 2.293, 2.455], [12.212, 4.572, 3.957], [6.964, 5.743, 13.428], [9.066, 0.115, 10.739], [8.861, 3.265, 3.925], [9.228, 2.066, 11.379], [1.056, 3.998, 1.924], [12.108, 0.186, 12.421], [6.609, 3.982, 10.048], [13.683, 9.059, 2.679], [2.685, 7.44, 5.964], [1.707, 11.926, 1.898], [9.045, 6.984, 7.494], [5.211, 9.193, 13.023], [7.748, 2.367, 12.761], [1.221, 4.513, 11.259], [0.636, 3.0, 12.588], [7.24, 13.741, 1.006], [1.922, 8.746, 0.131], [3.094, 0.79, 8.047], [8.04, 12.215, 13.729], [13.025, 11.02, 8.237], [3.768, 3.756, 5.212], [4.758, 4.213, 2.288], [9.818, 10.141, 5.649], [10.447, 13.255, 7.401], [9.788, 7.608, 10.592], [11.684, 2.144, 1.577], [8.447, 1.499, 0.664], [0.242, 0.43, 6.688], [12.925, 0.315, 10.529], [10.329, 2.62, 7.208], [5.974, 13.372, 9.608], [12.462, 8.216, 4.076], [8.632, 8.715, 0.228], [11.2, 5.695, 5.349], [4.747, 4.315, 10.853], [3.394, 12.044, 12.898], [4.358, 10.113, 9.775], [5.5, 7.678, 2.217], [1.792, 9.415, 6.018], [0.121, 4.096, 8.176], [6.07, 3.069, 8.29], [8.935, 7.523, 3.46], [9.886, 0.846, 6.116], [12.679, 11.803, 4.726], [1.045, 6.292, 5.837], [2.588, 13.368, 11.544], [1.051, 11.558, 8.901], [7.772, 5.031, 1.295], [9.877, 5.226, 1.009], [6.447, 7.228, 10.195], [0.202, 6.106, 7.756], [1.966, 3.08, 0.292], [3.573, 8.259, 9.312], [7.474, 10.439, 7.924], [0.726, 7.948, 11.058], [2.97, 0.25, 4.473], [13.528, 11.221, 12.478], [11.023, 0.426, 2.499], [7.103, 10.81, 3.016], [12.963, 6.193, 0.132], [8.942, 10.373, 9.373], [4.201, 2.366, 11.232], [1.847, 5.839, 2.315], [7.843, 10.71, 11.056], [5.121, 4.918, 4.184], [13.401, 1.457, 5.052], [7.932, 5.433, 6.742], [10.658, 10.682, 2.125], [0.038, 13.077, 1.576], [11.128, 8.596, 11.828], [4.434, 11.349, 6.5], [3.128, 10.567, 5.076], [11.634, 12.049, 12.433], [9.892, 5.7, 11.314], [11.85, 5.26, 10.806], [6.243, 8.454, 5.549], [6.001, 0.762, 5.806], [2.175, 7.468, 12.405], [1.686, 3.653, 9.429]]}}, "structure_relaxed_by_dft": {"cubic_cell_side_angstrom": 13.834, "positions_angstrom": {"Ge": [[0.599, 12.541, 10.872], [12.753, 7.111, 11.831], [12.959, 13.636, 3.58], [0.603, 7.522, 1.239], [8.66, 10.574, 1.287], [6.637, 7.828, 0.254], [4.816, 1.445, 9.265], [12.499, 12.636, 6.798], [6.208, 9.394, 11.028], [8.249, 8.852, 6.472], [4.01, 13.452, 6.407], [10.506, 9.08, 3.678], [7.062, 8.625, 3.447], [10.592, 3.777, 2.609], [9.523, 4.182, 5.762], [4.403, 1.69, 4.46]], "S": [[5.249, 7.47, 8.553], [7.904, 0.178, 9.057], [3.307, 12.757, 0.979], [5.425, 2.187, 2.522], [12.179, 4.545, 3.998], [6.988, 5.68, 13.395], [9.102, 0.217, 10.705], [8.831, 3.198, 3.869], [9.214, 2.135, 11.427], [0.937, 4.083, 1.888], [12.12, 0.212, 12.428], [6.554, 4.042, 9.956], [13.787, 9.091, 2.731], [2.579, 7.398, 6.222], [1.715, 11.843, 1.893], [8.962, 6.932, 7.498], [5.278, 9.227, 13.045], [7.707, 2.374, 12.78], [1.213, 4.493, 11.241], [0.477, 3.069, 12.587], [7.222, 13.666, 0.935], [2.012, 8.789, 0.041], [3.037, 0.727, 8.12], [8.167, 12.204, 13.661], [13.0, 10.997, 8.283], [3.545, 3.653, 5.158], [4.744, 4.129, 2.312], [9.876, 10.1, 5.571], [10.384, 13.223, 7.359], [9.733, 7.643, 10.613], [11.678, 2.083, 1.567], [8.355, 1.501, 0.706], [0.192, 0.44, 6.766], [12.893, 0.307, 10.502], [10.324, 2.594, 7.127], [6.02, 13.398, 9.589], [12.527, 8.121, 4.011], [8.696, 8.637, 0.173], [11.126, 5.684, 5.341], [4.763, 4.334, 10.87], [3.407, 12.064, 12.885], [4.548, 10.303, 9.792], [5.549, 7.61, 2.201], [1.694, 9.357, 6.139], [0.08, 3.942, 8.187], [5.956, 3.083, 8.227], [8.974, 7.476, 3.408], [9.804, 0.82, 6.067], [12.716, 11.76, 4.742], [1.006, 6.199, 5.894], [2.523, 13.45, 11.64], [1.052, 11.54, 8.894], [7.799, 4.996, 1.292], [9.898, 5.19, 1.01], [6.46, 7.295, 10.226], [0.006, 5.923, 7.718], [1.789, 3.052, 0.316], [3.667, 8.51, 9.293], [7.568, 10.504, 7.838], [0.827, 7.945, 10.975], [2.845, 0.093, 4.549], [13.544, 11.22, 12.489], [11.027, 0.391, 2.53], [7.166, 10.784, 2.916], [12.872, 6.409, 0.12], [9.026, 10.406, 9.291], [4.231, 2.366, 11.26], [1.854, 5.888, 2.217], [7.978, 10.817, 10.993], [4.962, 4.821, 4.215], [13.361, 1.453, 5.105], [7.848, 5.437, 6.644], [10.757, 10.605, 2.056], [0.085, 13.051, 1.605], [11.207, 8.741, 11.602], [4.372, 11.239, 6.533], [3.019, 10.479, 5.137], [11.651, 12.082, 12.521], [9.915, 5.802, 11.436], [11.83, 5.314, 10.808], [6.272, 8.492, 5.499], [5.898, 0.704, 5.817], [2.228, 7.418, 12.364], [1.679, 3.61, 9.453]]}}, "run_times": ["melt and quench on a learned NEP in LAMMPS, and an anneal on PET-MAD-S 1.6, 6 runs (100 atoms): 1,136 to 1,209 s each on 4 vCPUs (AMD EPYC).", "r²SCAN+rVV10 relaxation in VASP, 6 runs (100 atoms): 272 to 668 s each on 16 vCPUs (AMD EPYC, Intel Xeon).", "r²SCAN response to a field in VASP, 4 runs (100 atoms): 689 to 2,400 s each on 16 vCPUs (AMD EPYC, Intel Xeon).", "r²SCAN+rVV10 force constants in VASP, 4 runs (100 atoms): 514 to 1,716 s each on 16 vCPUs (AMD EPYC, Intel Xeon).", "r²SCAN+rVV10 elastic constants in VASP, 5 runs (100 atoms): 724 to 1,658 s each on 16 vCPUs (AMD EPYC, Intel Xeon).", "HSE06 levels in VASP, 4 runs (100 atoms): 144 to 184 s each on 16 vCPUs (AMD EPYC, Intel Xeon).", "r²SCAN optical spectrum in VASP, 4 runs (100 atoms): 358 to 495 s each on 16 vCPUs (AMD EPYC, Intel Xeon).", "r²SCAN+rVV10 elastic constants in VASP, with no result: 809 s on 16 vCPUs (Intel Xeon)."]}